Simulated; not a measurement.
{"formula": "V3SBr7", "space_group": "Cm", "property": "band gap", "method": {"name": "HSE06, without phonons or spin–orbit coupling", "program": "dft", "known_error": "In our tests on 44 magnetic insulators of 3d metals, HSE06 missed the measured gap, mostly an edge of absorption, by 0.7 eV on average, and was usually too wide."}, "notes": ["The least direct gap is taken within one spin.", "HSE06 can hold up moments and open a false gap in a compound that is really a metal, as many with one d electron or a mixed valence are.", "Coordinates of k are in the reciprocal axes of the conventional cell.", "The remaining notes are on the crystal's structure and ground state.", "r²SCAN+U+rVV10 can choose the wrong magnetic order, or give one to a crystal that really has none.", "With a U, an order of the d orbitals can distort a crystal far more than it really does."], "caution": "The crystal's structure or ground state is in some doubt; see the notes after the results.", "structure": {"cell": {"a": 12.836, "b": 7.232, "c": 6.035, "beta": 90.45}, "sites": [["V", "2a", 0, 0, 0], ["V", "4b", 0.2437, 0.2354, 0.9947], ["S", "2a", 0.1618, 0, 0.7916], ["Br", "2a", 0.3262, 0, 0.2542], ["Br", "2a", 0.665, 0, 0.7679], ["Br", "2a", 0.8287, 0, 0.2455], ["Br", "4b", 0.0811, 0.2443, 0.2443], ["Br", "4b", 0.4122, 0.2524, 0.7685]], "relaxed_in": "r²SCAN+U+rVV10 (U = 1 eV on V)", "starting_structure": "a calculated one, made by putting other elements into a structure from the Materials Project or the Crystallography Open Database and relaxing it with the learned potential PET-OMat"}, "values": {"band_gap_eV": 2.1, "gap_type": "indirect, but nearly direct", "valence_top_at": "Γ", "conduction_bottom_at": "zone-boundary point k = (0, 0, 0.5)", "least_direct_gap_eV": 2.12, "least_direct_gap_at": "Γ", "sizes_of_the_largest_moments_within_atomic_spheres_μB": {"V": 1.82}}, "ground_state": {"method": "r²SCAN+U+rVV10", "program": "dft", "energy_above_hull_meV_per_atom": 28, "band_gap_eV": 0.97, "magnetic_order": "ferromagnetic", "kind_of_order_is_decided_in_this_method": false}, "notes_on_the_results": {"notes": ["Both edges belong to the majority spin.", "The remaining notes are on the crystal's structure and ground state.", "The crystal's relaxation began in space group P3m1 with 11 atoms in the primitive cell, and didn't keep that symmetry.", "The magnetic order is undecided, since an order that lay near or below parallel spins in rougher runs has no final run on this structure."]}, "run_times": {"this_property": ["HSE06 single point with band energies (11 atoms, 30 k-points, bands at 5 k-points, spin-polarised): 38 s on 16 vCPUs (AMD EPYC)."]}}